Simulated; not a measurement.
{"material": "amorphous Si₀.₇Ta₀.₃O₁.₃₁N₀.₅₆ on GaN", "family": "amorphous insulators on GaN and silicon carbide", "design": {"channel": "GaN", "host": "Si", "guest": "Ta", "share": 0.3, "nitrogen": 0.3}, "what": "one periodic stack of amorphous Si₀.₇Ta₀.₃O₁.₃₁N₀.₅₆ and GaN(0001), with two interfaces", "formula": "Ga120Ta13H18N147O61Si30", "method": "Quenched from the melt with the learned potential PET-MAD, and partly relaxed in r²SCAN with the channel's inner planes held. The barriers use this stack's line-up, HSE06 edges for the channel, and dielectric-dependent PBE0 edges for the vibrating glass. The channel is two mirrored halves, whose backs are capped with hydrogen and face each other across a gap.", "check_against_measurements": {"summary": "Barriers for holes were compared with 18 photoemission values from three groups, mostly of simple oxides on GaN. A change of insulator within one group's values was 0.63 eV off, against 1.03 eV for predicting no change, but among the metal oxides alone it was hardly better than predicting no change. Barriers for electrons failed the same check (1.6 eV off, no better than no change), and oxynitrides, the interface's own dipole and the other properties are unchecked.", "properties": {"barrier for holes": {"bar": "missed, with an error in a change of 0.63 eV, where 0.5 was allowed and predicting no change gives 1.03", "least_change_taken_as_resolved": "0.65 eV"}}, "failed": {"barrier for electrons": "an error in a change of 1.63 eV, against a bar of 0.50 and 1.60 for predicting no change"}}, "known_limit": "Against 12 measured cases on GaN and SiC, ten of this method's conduction edges were within about 0.8 eV, as often high as low. MgO's was about 3 eV too low, and that of an oxide of Al and Ti 1.5 eV too high. So a change in the barrier for electrons between insulators was no better than predicting none.", "caveats": ["By our own rule, a cell is partly crystallised if its cations' strongest Bragg peak is over half a perfect crystal's. Glassy ones have 0.15 to 0.4 of it, and some lie between.", "The hybrid's gaps of these glasses can miss those of real films by about 2 eV either way. Silica's is 9.9 eV against a measured 8.9 (Afanas'ev and Stesmans, 2000), and MgO's barriers on GaN are 2.3 eV for holes and 0.1 for electrons, against a measured 1.2 and 2.8 (Supardan and colleagues, 2019)."], "against_photoemission": "This very pair wasn't compared. In the check's SiO₂ on GaN, the barrier for holes is within 0.1 eV of the median of 2 series of measurements (whose values span 1.2 eV). Nitrogen moves the valence edge, and this design may miss by another amount.", "quench_ps": 13.8, "partly_crystallised": false, "strongest_bragg_peak_of_the_cations": 0.168, "barriers_ev": {"electrons": 1.651, "holes": 0.759}, "r2scan_gap_at_one_k_point_ev": 1.394, "largest_force_left_ev_angstrom": 0.139, "structure_from_learned_potential": {"lattice_angstrom": [[9.567, 5.524, 0.0], [-9.567, 5.524, 0.0], [0.0, 0.0, 47.959]], "sites_fractional": [["Ga", 0.9814, 0.4872, 0.5881], ["Ga", 0.1733, 0.835, 0.5844], ["Ga", 0.0022, 0.9946, 0.5843], ["Ga", 0.1671, 0.3296, 0.578], ["Ga", 0.3444, 0.6603, 0.5858], ["Ga", 0.3547, 0.1821, 0.585], ["Ga", 0.4926, 0.4945, 0.5875], ["Ga", 0.6714, 0.8345, 0.5868], ["Ga", 0.5036, 0.0129, 0.5843], ["Ga", 0.6931, 0.3388, 0.5868], ["Ga", 0.8305, 0.6646, 0.5848], ["Ga", 0.8378, 0.1627, 0.5841], ["N", 0.1684, 0.6586, 0.5765], ["N", 0.3342, 0.0049, 0.5705], ["N", 0.1716, 0.1625, 0.5734], ["N", 0.3323, 0.4935, 0.5696], ["N", 0.5025, 0.839, 0.574], ["N", 0.5223, 0.3413, 0.5719], ["N", 0.6605, 0.6633, 0.5725], ["N", 0.8385, 0.9953, 0.5714], ["N", 0.6751, 0.1658, 0.5703], ["N", 0.84, 0.5117, 0.5691], ["N", 0.0035, 0.8313, 0.5718], ["N", 0.003, 0.3332, 0.5711], ["Ga", 0.1658, 0.6641, 0.5325], ["Ga", 0.3337, 0.0008, 0.5304], ["Ga", 0.1673, 0.1641, 0.5304], ["Ga", 0.3352, 0.5007, 0.5295], ["Ga", 0.5012, 0.8351, 0.5318], ["Ga", 0.5048, 0.3356, 0.5316], ["Ga", 0.6657, 0.6655, 0.5317], ["Ga", 0.8333, 0.999, 0.5308], ["Ga", 0.6675, 0.1675, 0.5306], ["Ga", 0.8333, 0.501, 0.5302], ["Ga", 0.9996, 0.8318, 0.531], ["Ga", 0.9986, 0.3339, 0.5303], ["N", 0.0, 0.5, 0.5175], ["N", 0.1667, 0.8333, 0.5175], ["N", 0.0, 0.0, 0.5175], ["N", 0.1667, 0.3333, 0.5175], ["N", 0.3333, 0.6667, 0.5175], ["N", 0.3333, 0.1667, 0.5175], ["N", 0.5, 0.5, 0.5175], ["N", 0.6667, 0.8333, 0.5175], ["N", 0.5, 0.0, 0.5175], ["N", 0.6667, 0.3333, 0.5175], ["N", 0.8333, 0.6667, 0.5175], ["N", 0.8333, 0.1667, 0.5175], ["Ga", 0.0, 0.5, 0.4767], ["Ga", 0.1667, 0.8333, 0.4767], ["Ga", 0.0, 0.0, 0.4767], ["Ga", 0.1667, 0.3333, 0.4767], ["Ga", 0.3333, 0.6667, 0.4767], ["Ga", 0.3333, 0.1667, 0.4767], ["Ga", 0.5, 0.5, 0.4767], ["Ga", 0.6667, 0.8333, 0.4767], ["Ga", 0.5, 0.0, 0.4767], ["Ga", 0.6667, 0.3333, 0.4767], ["Ga", 0.8333, 0.6667, 0.4767], ["Ga", 0.8333, 0.1667, 0.4767], ["N", 0.1667, 0.6667, 0.4634], ["N", 0.3333, 1.0, 0.4634], ["N", 0.1667, 0.1667, 0.4634], ["N", 0.3333, 0.5, 0.4634], ["N", 0.5, 0.8333, 0.4634], ["N", 0.5, 0.3333, 0.4634], ["N", 0.6667, 0.6667, 0.4634], ["N", 0.8333, 1.0, 0.4634], ["N", 0.6667, 0.1667, 0.4634], ["N", 0.8333, 0.5, 0.4634], ["N", 0.0, 0.8333, 0.4634], ["N", 1.0, 0.3333, 0.4634], ["Ga", 0.1667, 0.6667, 0.4226], ["Ga", 0.3333, 1.0, 0.4226], ["Ga", 0.1667, 0.1667, 0.4226], ["Ga", 0.3333, 0.5, 0.4226], ["Ga", 0.5, 0.8333, 0.4226], ["Ga", 0.5, 0.3333, 0.4226], ["Ga", 0.6667, 0.6667, 0.4226], ["Ga", 0.8333, 1.0, 0.4226], ["Ga", 0.6667, 0.1667, 0.4226], ["Ga", 0.8333, 0.5, 0.4226], ["Ga", 0.0, 0.8333, 0.4226], ["Ga", 1.0, 0.3333, 0.4226], ["N", 0.0, 0.5, 0.4092], ["N", 0.1667, 0.8333, 0.4092], ["N", 0.0, 0.0, 0.4092], ["N", 0.1667, 0.3333, 0.4092], ["N", 0.3333, 0.6667, 0.4092], ["N", 0.3333, 0.1667, 0.4092], ["N", 0.5, 0.5, 0.4092], ["N", 0.6667, 0.8333, 0.4092], ["N", 0.5, 0.0, 0.4092], ["N", 0.6667, 0.3333, 0.4092], ["N", 0.8333, 0.6667, 0.4092], ["N", 0.8333, 0.1667, 0.4092], ["Ga", 0.0, 0.5, 0.3684], ["Ga", 0.1667, 0.8333, 0.3684], ["Ga", 0.0, 0.0, 0.3684], ["Ga", 0.1667, 0.3333, 0.3684], ["Ga", 0.3333, 0.6667, 0.3684], ["Ga", 0.3333, 0.1667, 0.3684], ["Ga", 0.5, 0.5, 0.3684], ["Ga", 0.6667, 0.8333, 0.3684], ["Ga", 0.5, 0.0, 0.3684], ["Ga", 0.6667, 0.3333, 0.3684], ["Ga", 0.8333, 0.6667, 0.3684], ["Ga", 0.8333, 0.1667, 0.3684], ["N", 0.1667, 0.6667, 0.3551], ["N", 0.3333, 1.0, 0.3551], ["N", 0.1667, 0.1667, 0.3551], ["N", 0.3333, 0.5, 0.3551], ["N", 0.5, 0.8333, 0.3551], ["N", 0.5, 0.3333, 0.3551], ["N", 0.6667, 0.6667, 0.3551], ["N", 0.8333, 1.0, 0.3551], ["N", 0.6667, 0.1667, 0.3551], ["N", 0.8333, 0.5, 0.3551], ["N", 0.0, 0.8333, 0.3551], ["N", 1.0, 0.3333, 0.3551], ["H", 0.3333, 1.0, 0.3338], ["H", 0.1667, 0.1667, 0.3338], ["H", 0.3333, 0.5, 0.3338], ["H", 0.5, 0.8333, 0.3338], ["H", 0.6667, 0.6667, 0.3338], ["H", 0.6667, 0.1667, 0.3338], ["H", 0.8333, 0.5, 0.3338], ["H", 0.0, 0.8333, 0.3338], ["H", 1.0, 0.3333, 0.3338], ["Ga", 0.0045, 0.5118, 0.9958], ["Ga", 0.1665, 0.8341, 0.9988], ["Ga", 0.9964, 0.9989, 0.0065], ["Ga", 0.16, 0.3334, 0.9979], ["Ga", 0.3323, 0.6685, 0.0042], ["Ga", 0.3313, 0.1631, 0.0015], ["Ga", 0.4893, 0.4919, 0.0013], ["Ga", 0.6622, 0.832, 0.9989], ["Ga", 0.4966, 0.9999, 0.0005], ["Ga", 0.6589, 0.3324, 0.9985], ["Ga", 0.8184, 0.6618, 0.998], ["Ga", 0.8298, 0.1725, 0.0018], ["N", 0.164, 0.6691, 0.0139], ["N", 0.3284, 0.996, 0.0149], ["N", 0.1628, 0.1685, 0.0127], ["N", 0.3233, 0.4949, 0.014], ["N", 0.5014, 0.836, 0.0144], ["N", 0.496, 0.3305, 0.0155], ["N", 0.6562, 0.664, 0.0135], ["N", 0.8304, 0.0016, 0.0136], ["N", 0.6618, 0.1691, 0.014], ["N", 0.8322, 0.5015, 0.0105], ["N", 0.9929, 0.8285, 0.0119], ["N", 0.9983, 0.3413, 0.0119], ["Ga", 0.1652, 0.6665, 0.0542], ["Ga", 0.333, 0.9991, 0.0545], ["Ga", 0.1683, 0.1691, 0.0545], ["Ga", 0.3322, 0.4985, 0.0544], ["Ga", 0.5011, 0.8346, 0.0546], ["Ga", 0.5006, 0.3331, 0.0548], ["Ga", 0.6653, 0.6663, 0.0539], ["Ga", 0.8311, 0.9998, 0.0548], ["Ga", 0.6651, 0.1674, 0.0542], ["Ga", 0.8334, 0.4996, 0.0525], ["Ga", 0.9993, 0.8306, 0.0541], ["Ga", 0.0008, 0.336, 0.0532], ["N", 0.0, 0.5, 0.0675], ["N", 0.1667, 0.8333, 0.0675], ["N", 0.0, 0.0, 0.0675], ["N", 0.1667, 0.3333, 0.0675], ["N", 0.3333, 0.6667, 0.0675], ["N", 0.3333, 0.1667, 0.0675], ["N", 0.5, 0.5, 0.0675], ["N", 0.6667, 0.8333, 0.0675], ["N", 0.5, 0.0, 0.0675], ["N", 0.6667, 0.3333, 0.0675], ["N", 0.8333, 0.6667, 0.0675], ["N", 0.8333, 0.1667, 0.0675], ["Ga", 0.0, 0.5, 0.1083], ["Ga", 0.1667, 0.8333, 0.1083], ["Ga", 0.0, 0.0, 0.1083], ["Ga", 0.1667, 0.3333, 0.1083], ["Ga", 0.3333, 0.6667, 0.1083], ["Ga", 0.3333, 0.1667, 0.1083], ["Ga", 0.5, 0.5, 0.1083], ["Ga", 0.6667, 0.8333, 0.1083], ["Ga", 0.5, 0.0, 0.1083], ["Ga", 0.6667, 0.3333, 0.1083], ["Ga", 0.8333, 0.6667, 0.1083], ["Ga", 0.8333, 0.1667, 0.1083], ["N", 0.1667, 0.6667, 0.1217], ["N", 0.3333, 1.0, 0.1217], ["N", 0.1667, 0.1667, 0.1217], ["N", 0.3333, 0.5, 0.1217], ["N", 0.5, 0.8333, 0.1217], ["N", 0.5, 0.3333, 0.1217], ["N", 0.6667, 0.6667, 0.1217], ["N", 0.8333, 1.0, 0.1217], ["N", 0.6667, 0.1667, 0.1217], ["N", 0.8333, 0.5, 0.1217], ["N", 0.0, 0.8333, 0.1217], ["N", 1.0, 0.3333, 0.1217], ["Ga", 0.1667, 0.6667, 0.1625], ["Ga", 0.3333, 1.0, 0.1625], ["Ga", 0.1667, 0.1667, 0.1625], ["Ga", 0.3333, 0.5, 0.1625], ["Ga", 0.5, 0.8333, 0.1625], ["Ga", 0.5, 0.3333, 0.1625], ["Ga", 0.6667, 0.6667, 0.1625], ["Ga", 0.8333, 1.0, 0.1625], ["Ga", 0.6667, 0.1667, 0.1625], ["Ga", 0.8333, 0.5, 0.1625], ["Ga", 0.0, 0.8333, 0.1625], ["Ga", 1.0, 0.3333, 0.1625], ["N", 0.0, 0.5, 0.1758], ["N", 0.1667, 0.8333, 0.1758], ["N", 0.0, 0.0, 0.1758], ["N", 0.1667, 0.3333, 0.1758], ["N", 0.3333, 0.6667, 0.1758], ["N", 0.3333, 0.1667, 0.1758], ["N", 0.5, 0.5, 0.1758], ["N", 0.6667, 0.8333, 0.1758], ["N", 0.5, 0.0, 0.1758], ["N", 0.6667, 0.3333, 0.1758], ["N", 0.8333, 0.6667, 0.1758], ["N", 0.8333, 0.1667, 0.1758], ["Ga", 0.0, 0.5, 0.2166], ["Ga", 0.1667, 0.8333, 0.2166], ["Ga", 0.0, 0.0, 0.2166], ["Ga", 0.1667, 0.3333, 0.2166], ["Ga", 0.3333, 0.6667, 0.2166], ["Ga", 0.3333, 0.1667, 0.2166], ["Ga", 0.5, 0.5, 0.2166], ["Ga", 0.6667, 0.8333, 0.2166], ["Ga", 0.5, 0.0, 0.2166], ["Ga", 0.6667, 0.3333, 0.2166], ["Ga", 0.8333, 0.6667, 0.2166], ["Ga", 0.8333, 0.1667, 0.2166], ["N", 0.1667, 0.6667, 0.23], ["N", 0.3333, 1.0, 0.23], ["N", 0.1667, 0.1667, 0.23], ["N", 0.3333, 0.5, 0.23], ["N", 0.5, 0.8333, 0.23], ["N", 0.5, 0.3333, 0.23], ["N", 0.6667, 0.6667, 0.23], ["N", 0.8333, 1.0, 0.23], ["N", 0.6667, 0.1667, 0.23], ["N", 0.8333, 0.5, 0.23], ["N", 0.0, 0.8333, 0.23], ["N", 1.0, 0.3333, 0.23], ["H", 0.3333, 1.0, 0.2512], ["H", 0.1667, 0.1667, 0.2512], ["H", 0.3333, 0.5, 0.2512], ["H", 0.5, 0.8333, 0.2512], ["H", 0.6667, 0.6667, 0.2512], ["H", 0.6667, 0.1667, 0.2512], ["H", 0.8333, 0.5, 0.2512], ["H", 0.0, 0.8333, 0.2512], ["H", 1.0, 0.3333, 0.2512], ["N", 0.1242, 0.8723, 0.6713], ["O", 0.6224, 0.3409, 0.9614], ["Ta", 0.0984, 0.3277, 0.9217], ["Si", 0.2981, 0.6483, 0.726], ["O", 0.9985, 0.4009, 0.9023], ["O", 0.0518, 0.9633, 0.7165], ["O", 0.1995, 0.2304, 0.7089], ["O", 0.6904, 0.1842, 0.656], ["Ta", 0.3074, 0.2402, 0.7865], ["O", 0.7583, 0.2893, 0.8067], ["O", 0.2861, 0.1607, 0.8672], ["N", 0.6494, 0.6678, 0.7229], ["Si", 0.1191, 0.7076, 0.9386], ["O", 0.3785, 0.4899, 0.8676], ["Ta", 0.2847, 0.8105, 0.6692], ["O", 0.9448, 0.7034, 0.7114], ["O", 0.2016, 0.8809, 0.6219], ["O", 0.5644, 0.6309, 0.9228], ["O", 0.8629, 0.467, 0.7608], ["O", 0.2797, 0.4761, 0.9177], ["O", 0.6002, 0.0202, 0.8119], ["O", 0.0761, 0.9387, 0.8931], ["O", 0.4158, 0.7901, 0.6453], ["N", 0.6982, 0.4985, 0.8227], ["O", 0.1187, 0.1966, 0.9009], ["Si", 0.9996, 0.1072, 0.8223], ["N", 0.2588, 0.4828, 0.7121], ["Si", 0.7166, 0.7409, 0.9412], ["O", 0.6346, 0.4893, 0.8779], ["O", 0.299, 0.108, 0.8144], ["O", 0.1025, 0.3026, 0.9595], ["Si", 0.571, 0.4821, 0.7999], ["O", 0.8726, 0.7065, 0.8708], ["N", 0.6754, 0.8503, 0.959], ["N", 0.7989, 0.1294, 0.7688], ["O", 0.3571, 0.3854, 0.6687], ["N", 0.8359, 0.3833, 0.6153], ["O", 0.2987, 0.4075, 0.7686], ["Si", 0.1409, 0.9582, 0.6415], ["Si", 0.9474, 0.3843, 0.8686], ["N", 0.6912, 0.8351, 0.6268], ["Si", 0.7038, 0.3489, 0.8323], ["N", 0.596, 0.9703, 0.8674], ["O", 0.5072, 0.2736, 0.6555], ["Si", 0.3413, 0.0035, 0.9505], ["O", 0.6052, 0.0994, 0.9099], ["O", 0.8625, 0.1519, 0.6214], ["N", 0.5722, 0.6202, 0.782], ["Ta", 0.2621, 0.4387, 0.8349], ["O", 0.5268, 0.8425, 0.9137], ["Si", 0.6824, 0.7208, 0.6918], ["O", 0.9649, 0.7113, 0.8241], ["O", 0.4992, 0.1126, 0.6159], ["Si", 0.8439, 0.5995, 0.8452], ["O", 0.0517, 0.5662, 0.958], ["Si", 0.8891, 0.0336, 0.7677], ["O", 0.0897, 0.4161, 0.852], ["O", 0.7706, 0.887, 0.7549], ["Ta", 0.819, 0.2962, 0.7445], ["Si", 0.9926, 0.8407, 0.6928], ["O", 0.7992, 0.1588, 0.9643], ["O", 0.4463, 0.3209, 0.9185], ["Si", 0.3378, 0.3842, 0.7024], ["N", 0.3428, 0.1482, 0.9628], ["Si", 0.8277, 0.814, 0.6379], ["Ta", 0.9834, 0.6489, 0.7457], ["Si", 0.5264, 0.7336, 0.6401], ["O", 0.9634, 0.3403, 0.6605], ["Si", 0.8361, 0.2649, 0.6378], ["N", 0.3265, 0.5808, 0.8107], ["O", 0.9913, 0.9462, 0.6275], ["Ta", 0.4168, 0.9227, 0.8941], ["Si", 0.5383, 0.0324, 0.8421], ["N", 0.3105, 0.1482, 0.7498], ["Si", 0.1589, 0.1061, 0.7318], ["O", 0.5539, 0.6809, 0.6705], ["O", 0.435, 0.4281, 0.9657], ["N", 0.838, 0.6941, 0.7672], ["N", 0.3652, 0.9604, 0.8554], ["O", 0.1338, 0.6207, 0.6704], ["Si", 0.9425, 0.7848, 0.8996], ["N", 0.1901, 0.8525, 0.9597], ["O", 0.1521, 0.2489, 0.8143], ["Ta", 0.6628, 0.0142, 0.9436], ["O", 0.3812, 0.3371, 0.6144], ["O", 0.4651, 0.3725, 0.7183], ["Si", 0.49, 0.2791, 0.7427], ["N", 0.109, 0.7971, 0.7691], ["N", 0.0596, 0.1427, 0.7545], ["N", 0.2606, 0.7329, 0.9152], ["O", 0.8765, 0.1448, 0.8222], ["O", 0.1231, 0.5982, 0.7283], ["O", 0.3503, 0.6612, 0.9663], ["Ta", 0.0183, 0.4496, 0.6927], ["Si", 0.7216, 0.0917, 0.8881], ["Ta", 0.384, 0.6736, 0.9299], ["O", 0.0203, 0.063, 0.8533], ["O", 0.0251, 0.38, 0.7702], ["N", 0.51, 0.342, 0.7767], ["O", 0.3468, 0.7785, 0.703], ["Si", 0.3993, 0.5905, 0.7784], ["O", 0.6185, 0.2461, 0.7372], ["Si", 0.6991, 0.7139, 0.7558], ["O", 0.811, 0.0708, 0.9124], ["Ta", 0.9797, 0.8137, 0.792], ["O", 0.8292, 0.8095, 0.9162], ["N", 0.5519, 0.2021, 0.843], ["Ta", 0.1171, 0.3424, 0.7443], ["Si", 0.7559, 0.1427, 0.8023], ["N", 0.8391, 0.8108, 0.6746], ["O", 0.4384, 0.6154, 0.616], ["O", 0.8606, 0.4382, 0.7066], ["N", 0.489, 0.9926, 0.9607], ["Si", 0.468, 0.3111, 0.9523], ["O", 0.345, 0.0128, 0.9158], ["O", 0.772, 0.6631, 0.9613], ["Si", 0.5311, 0.1414, 0.6492], ["O", 0.8258, 0.2213, 0.8689], ["O", 0.999, 0.6997, 0.9175], ["Si", 0.1255, 0.0863, 0.8788], ["O", 0.4185, 0.0105, 0.6674], ["Ta", 0.4933, 0.4764, 0.8959], ["Si", 0.3719, 0.2837, 0.6465], ["N", 0.9548, 0.283, 0.7194], ["O", 0.2364, 0.1265, 0.6438], ["N", 0.9519, 0.9819, 0.7974], ["O", 0.8231, 0.6807, 0.6232], ["N", 0.8526, 0.4525, 0.854], ["N", 0.3871, 0.6891, 0.7546], ["Si", 0.3697, 0.1151, 0.8451], ["O", 0.4162, 0.3959, 0.8173]]}, "structure_after_r2scan": {"lattice_angstrom": [[9.567, 5.524, 0.0], [-9.567, 5.524, 0.0], [0.0, 0.0, 47.959]], "sites_fractional": [["Ga", 0.9819, 0.4863, 0.588], ["Ga", 0.1735, 0.8354, 0.5845], ["Ga", 0.0028, 0.9947, 0.5846], ["Ga", 0.1697, 0.3303, 0.5791], ["Ga", 0.345, 0.6615, 0.5862], ["Ga", 0.3561, 0.1811, 0.5854], ["Ga", 0.4928, 0.4946, 0.5874], ["Ga", 0.672, 0.8345, 0.5868], ["Ga", 0.5042, 0.0139, 0.5844], ["Ga", 0.6934, 0.3379, 0.587], ["Ga", 0.8309, 0.6643, 0.5847], ["Ga", 0.8377, 0.1621, 0.5841], ["N", 0.169, 0.6593, 0.5764], ["N", 0.3351, 0.0044, 0.5704], ["N", 0.1728, 0.1624, 0.5734], ["N", 0.3335, 0.495, 0.5697], ["N", 0.5036, 0.8399, 0.574], ["N", 0.5221, 0.341, 0.572], ["N", 0.6609, 0.6632, 0.5725], ["N", 0.8393, 0.995, 0.5714], ["N", 0.6755, 0.1659, 0.5701], ["N", 0.8402, 0.511, 0.5691], ["N", 0.0038, 0.8315, 0.5717], ["N", 0.0047, 0.3323, 0.5712], ["Ga", 0.1659, 0.6641, 0.5327], ["Ga", 0.3338, 0.0009, 0.5305], ["Ga", 0.1674, 0.1643, 0.5307], ["Ga", 0.335, 0.5007, 0.5297], ["Ga", 0.5013, 0.8353, 0.532], ["Ga", 0.5049, 0.3356, 0.5317], ["Ga", 0.6656, 0.6655, 0.5318], ["Ga", 0.8334, 0.9989, 0.5309], ["Ga", 0.6675, 0.1674, 0.5306], ["Ga", 0.8333, 0.5011, 0.5303], ["Ga", 0.9997, 0.8319, 0.5311], ["Ga", 0.9992, 0.3339, 0.5305], ["N", 0.0, 0.5, 0.5175], ["N", 0.1667, 0.8333, 0.5175], ["N", 0.0, 0.0, 0.5175], ["N", 0.1667, 0.3333, 0.5175], ["N", 0.3333, 0.6667, 0.5175], ["N", 0.3333, 0.1667, 0.5175], ["N", 0.5, 0.5, 0.5175], ["N", 0.6667, 0.8333, 0.5175], ["N", 0.5, 0.0, 0.5175], ["N", 0.6667, 0.3333, 0.5175], ["N", 0.8333, 0.6667, 0.5175], ["N", 0.8333, 0.1667, 0.5175], ["Ga", 0.0, 0.5, 0.4767], ["Ga", 0.1667, 0.8333, 0.4767], ["Ga", 0.0, 0.0, 0.4767], ["Ga", 0.1667, 0.3333, 0.4767], ["Ga", 0.3333, 0.6667, 0.4767], ["Ga", 0.3333, 0.1667, 0.4767], ["Ga", 0.5, 0.5, 0.4767], ["Ga", 0.6667, 0.8333, 0.4767], ["Ga", 0.5, 0.0, 0.4767], ["Ga", 0.6667, 0.3333, 0.4767], ["Ga", 0.8333, 0.6667, 0.4767], ["Ga", 0.8333, 0.1667, 0.4767], ["N", 0.1667, 0.6667, 0.4634], ["N", 0.3333, 1.0, 0.4634], ["N", 0.1667, 0.1667, 0.4634], ["N", 0.3333, 0.5, 0.4634], ["N", 0.5, 0.8333, 0.4634], ["N", 0.5, 0.3333, 0.4634], ["N", 0.6667, 0.6667, 0.4634], ["N", 0.8333, 1.0, 0.4634], ["N", 0.6667, 0.1667, 0.4634], ["N", 0.8333, 0.5, 0.4634], ["N", 0.0, 0.8333, 0.4634], ["N", 1.0, 0.3333, 0.4634], ["Ga", 0.1667, 0.6667, 0.4226], ["Ga", 0.3333, 1.0, 0.4226], ["Ga", 0.1667, 0.1667, 0.4226], ["Ga", 0.3333, 0.5, 0.4226], ["Ga", 0.5, 0.8333, 0.4226], ["Ga", 0.5, 0.3333, 0.4226], ["Ga", 0.6667, 0.6667, 0.4226], ["Ga", 0.8333, 1.0, 0.4226], ["Ga", 0.6667, 0.1667, 0.4226], ["Ga", 0.8333, 0.5, 0.4226], ["Ga", 0.0, 0.8333, 0.4226], ["Ga", 1.0, 0.3333, 0.4226], ["N", 0.0, 0.5, 0.4092], ["N", 0.1667, 0.8333, 0.4092], ["N", 0.0, 0.0, 0.4092], ["N", 0.1667, 0.3333, 0.4092], ["N", 0.3333, 0.6667, 0.4092], ["N", 0.3333, 0.1667, 0.4092], ["N", 0.5, 0.5, 0.4092], ["N", 0.6667, 0.8333, 0.4092], ["N", 0.5, 0.0, 0.4092], ["N", 0.6667, 0.3333, 0.4092], ["N", 0.8333, 0.6667, 0.4092], ["N", 0.8333, 0.1667, 0.4092], ["Ga", 0.0, 0.5, 0.3684], ["Ga", 0.1667, 0.8333, 0.3684], ["Ga", 0.0, 0.0, 0.3684], ["Ga", 0.1667, 0.3333, 0.3684], ["Ga", 0.3333, 0.6667, 0.3684], ["Ga", 0.3333, 0.1667, 0.3684], ["Ga", 0.5, 0.5, 0.3684], ["Ga", 0.6667, 0.8333, 0.3684], ["Ga", 0.5, 0.0, 0.3684], ["Ga", 0.6667, 0.3333, 0.3684], ["Ga", 0.8333, 0.6667, 0.3684], ["Ga", 0.8333, 0.1667, 0.3684], ["N", 0.1667, 0.6667, 0.3551], ["N", 0.3333, 1.0, 0.3551], ["N", 0.1667, 0.1667, 0.3551], ["N", 0.3333, 0.5, 0.3551], ["N", 0.5, 0.8333, 0.3551], ["N", 0.5, 0.3333, 0.3551], ["N", 0.6667, 0.6667, 0.3551], ["N", 0.8333, 1.0, 0.3551], ["N", 0.6667, 0.1667, 0.3551], ["N", 0.8333, 0.5, 0.3551], ["N", 0.0, 0.8333, 0.3551], ["N", 1.0, 0.3333, 0.3551], ["H", 0.3333, 1.0, 0.3338], ["H", 0.1667, 0.1667, 0.3338], ["H", 0.3333, 0.5, 0.3338], ["H", 0.5, 0.8333, 0.3338], ["H", 0.6667, 0.6667, 0.3338], ["H", 0.6667, 0.1667, 0.3338], ["H", 0.8333, 0.5, 0.3338], ["H", 0.0, 0.8333, 0.3338], ["H", 1.0, 0.3333, 0.3338], ["Ga", 0.0042, 0.5126, 0.9958], ["Ga", 0.1667, 0.8347, 0.9988], ["Ga", 0.9963, 0.9995, 0.0061], ["Ga", 0.1595, 0.3344, 0.9978], ["Ga", 0.3319, 0.6687, 0.0041], ["Ga", 0.3316, 0.164, 0.0011], ["Ga", 0.4892, 0.4921, 0.0011], ["Ga", 0.6609, 0.8311, 0.9986], ["Ga", 0.4967, 0.0005, 0.0001], ["Ga", 0.6593, 0.3334, 0.9984], ["Ga", 0.8181, 0.6625, 0.9979], ["Ga", 0.8294, 0.1716, 0.0015], ["N", 0.1641, 0.6695, 0.0139], ["N", 0.3291, 0.9972, 0.0147], ["N", 0.163, 0.1694, 0.0126], ["N", 0.3237, 0.4952, 0.0139], ["N", 0.501, 0.8365, 0.0143], ["N", 0.4959, 0.331, 0.0153], ["N", 0.656, 0.6641, 0.0135], ["N", 0.8296, 0.0008, 0.0134], ["N", 0.6621, 0.1696, 0.0137], ["N", 0.8321, 0.5024, 0.0106], ["N", 0.9928, 0.8291, 0.0119], ["N", 0.9973, 0.3412, 0.0118], ["Ga", 0.1652, 0.6666, 0.0541], ["Ga", 0.3332, 0.9993, 0.0544], ["Ga", 0.1683, 0.1693, 0.0543], ["Ga", 0.3322, 0.4985, 0.0543], ["Ga", 0.501, 0.8347, 0.0544], ["Ga", 0.5005, 0.3332, 0.0547], ["Ga", 0.6651, 0.6663, 0.0538], ["Ga", 0.831, 0.9997, 0.0546], ["Ga", 0.665, 0.1675, 0.054], ["Ga", 0.8333, 0.4997, 0.0525], ["Ga", 0.9992, 0.8306, 0.054], ["Ga", 0.0005, 0.336, 0.0531], ["N", 0.0, 0.5, 0.0675], ["N", 0.1667, 0.8333, 0.0675], ["N", 0.0, 0.0, 0.0675], ["N", 0.1667, 0.3333, 0.0675], ["N", 0.3333, 0.6667, 0.0675], ["N", 0.3333, 0.1667, 0.0675], ["N", 0.5, 0.5, 0.0675], ["N", 0.6667, 0.8333, 0.0675], ["N", 0.5, 0.0, 0.0675], ["N", 0.6667, 0.3333, 0.0675], ["N", 0.8333, 0.6667, 0.0675], ["N", 0.8333, 0.1667, 0.0675], ["Ga", 0.0, 0.5, 0.1083], ["Ga", 0.1667, 0.8333, 0.1083], ["Ga", 0.0, 0.0, 0.1083], ["Ga", 0.1667, 0.3333, 0.1083], ["Ga", 0.3333, 0.6667, 0.1083], ["Ga", 0.3333, 0.1667, 0.1083], ["Ga", 0.5, 0.5, 0.1083], ["Ga", 0.6667, 0.8333, 0.1083], ["Ga", 0.5, 0.0, 0.1083], ["Ga", 0.6667, 0.3333, 0.1083], ["Ga", 0.8333, 0.6667, 0.1083], ["Ga", 0.8333, 0.1667, 0.1083], ["N", 0.1667, 0.6667, 0.1217], ["N", 0.3333, 1.0, 0.1217], ["N", 0.1667, 0.1667, 0.1217], ["N", 0.3333, 0.5, 0.1217], ["N", 0.5, 0.8333, 0.1217], ["N", 0.5, 0.3333, 0.1217], ["N", 0.6667, 0.6667, 0.1217], ["N", 0.8333, 1.0, 0.1217], ["N", 0.6667, 0.1667, 0.1217], ["N", 0.8333, 0.5, 0.1217], ["N", 0.0, 0.8333, 0.1217], ["N", 1.0, 0.3333, 0.1217], ["Ga", 0.1667, 0.6667, 0.1625], ["Ga", 0.3333, 1.0, 0.1625], ["Ga", 0.1667, 0.1667, 0.1625], ["Ga", 0.3333, 0.5, 0.1625], ["Ga", 0.5, 0.8333, 0.1625], ["Ga", 0.5, 0.3333, 0.1625], ["Ga", 0.6667, 0.6667, 0.1625], ["Ga", 0.8333, 1.0, 0.1625], ["Ga", 0.6667, 0.1667, 0.1625], ["Ga", 0.8333, 0.5, 0.1625], ["Ga", 0.0, 0.8333, 0.1625], ["Ga", 1.0, 0.3333, 0.1625], ["N", 0.0, 0.5, 0.1758], ["N", 0.1667, 0.8333, 0.1758], ["N", 0.0, 0.0, 0.1758], ["N", 0.1667, 0.3333, 0.1758], ["N", 0.3333, 0.6667, 0.1758], ["N", 0.3333, 0.1667, 0.1758], ["N", 0.5, 0.5, 0.1758], ["N", 0.6667, 0.8333, 0.1758], ["N", 0.5, 0.0, 0.1758], ["N", 0.6667, 0.3333, 0.1758], ["N", 0.8333, 0.6667, 0.1758], ["N", 0.8333, 0.1667, 0.1758], ["Ga", 0.0, 0.5, 0.2166], ["Ga", 0.1667, 0.8333, 0.2166], ["Ga", 0.0, 0.0, 0.2166], ["Ga", 0.1667, 0.3333, 0.2166], ["Ga", 0.3333, 0.6667, 0.2166], ["Ga", 0.3333, 0.1667, 0.2166], ["Ga", 0.5, 0.5, 0.2166], ["Ga", 0.6667, 0.8333, 0.2166], ["Ga", 0.5, 0.0, 0.2166], ["Ga", 0.6667, 0.3333, 0.2166], ["Ga", 0.8333, 0.6667, 0.2166], ["Ga", 0.8333, 0.1667, 0.2166], ["N", 0.1667, 0.6667, 0.23], ["N", 0.3333, 1.0, 0.23], ["N", 0.1667, 0.1667, 0.23], ["N", 0.3333, 0.5, 0.23], ["N", 0.5, 0.8333, 0.23], ["N", 0.5, 0.3333, 0.23], ["N", 0.6667, 0.6667, 0.23], ["N", 0.8333, 1.0, 0.23], ["N", 0.6667, 0.1667, 0.23], ["N", 0.8333, 0.5, 0.23], ["N", 0.0, 0.8333, 0.23], ["N", 1.0, 0.3333, 0.23], ["H", 0.3333, 1.0, 0.2512], ["H", 0.1667, 0.1667, 0.2512], ["H", 0.3333, 0.5, 0.2512], ["H", 0.5, 0.8333, 0.2512], ["H", 0.6667, 0.6667, 0.2512], ["H", 0.6667, 0.1667, 0.2512], ["H", 0.8333, 0.5, 0.2512], ["H", 0.0, 0.8333, 0.2512], ["H", 1.0, 0.3333, 0.2512], ["N", 0.1252, 0.8741, 0.6711], ["O", 0.6241, 0.3398, 0.9613], ["Ta", 0.1007, 0.3334, 0.9216], ["Si", 0.2895, 0.65, 0.7257], ["O", 0.9972, 0.4025, 0.9022], ["O", 0.0488, 0.9738, 0.7145], ["O", 0.1921, 0.2413, 0.7092], ["O", 0.6907, 0.1868, 0.6558], ["Ta", 0.2962, 0.243, 0.786], ["O", 0.7501, 0.284, 0.8051], ["O", 0.2824, 0.1655, 0.867], ["N", 0.6509, 0.6665, 0.7229], ["Si", 0.1192, 0.7085, 0.9387], ["O", 0.3762, 0.4908, 0.8671], ["Ta", 0.2897, 0.8177, 0.6688], ["O", 0.9525, 0.716, 0.7131], ["O", 0.2049, 0.8876, 0.6216], ["O", 0.5669, 0.6313, 0.9218], ["O", 0.8543, 0.4729, 0.7577], ["O", 0.2838, 0.4783, 0.9173], ["O", 0.5885, 0.0144, 0.8117], ["O", 0.0738, 0.9404, 0.8922], ["O", 0.4266, 0.8032, 0.6455], ["N", 0.6904, 0.4957, 0.822], ["O", 0.1141, 0.1976, 0.901], ["Si", 0.9941, 0.1098, 0.8223], ["N", 0.2621, 0.4897, 0.7126], ["Si", 0.7146, 0.739, 0.9409], ["O", 0.6331, 0.493, 0.8763], ["O", 0.2864, 0.1073, 0.8142], ["O", 0.1048, 0.3078, 0.9593], ["Si", 0.5626, 0.4814, 0.7993], ["O", 0.8666, 0.7026, 0.8718], ["N", 0.6662, 0.8435, 0.9586], ["N", 0.791, 0.1215, 0.7698], ["O", 0.3541, 0.3877, 0.6688], ["N", 0.8374, 0.3815, 0.615], ["O", 0.2858, 0.4092, 0.7684], ["Si", 0.1427, 0.9617, 0.6415], ["Si", 0.9416, 0.3829, 0.8686], ["N", 0.6929, 0.8336, 0.6267], ["Si", 0.6969, 0.3463, 0.831], ["N", 0.5858, 0.9679, 0.8667], ["O", 0.5093, 0.2815, 0.6548], ["Si", 0.3404, 0.0046, 0.9501], ["O", 0.5989, 0.0973, 0.9095], ["O", 0.8546, 0.1453, 0.6212], ["N", 0.5645, 0.619, 0.7812], ["Ta", 0.2583, 0.4415, 0.8346], ["O", 0.5231, 0.8422, 0.9126], ["Si", 0.6828, 0.7193, 0.6918], ["O", 0.9544, 0.7112, 0.8253], ["O", 0.5009, 0.1202, 0.6154], ["Si", 0.8324, 0.5949, 0.8459], ["O", 0.0484, 0.567, 0.9581], ["Si", 0.8844, 0.0326, 0.7675], ["O", 0.0832, 0.4139, 0.852], ["O", 0.7662, 0.8863, 0.7548], ["Ta", 0.8101, 0.29, 0.7485], ["Si", 0.9936, 0.8444, 0.6925], ["O", 0.7983, 0.1508, 0.964], ["O", 0.4528, 0.3232, 0.918], ["Si", 0.3366, 0.3908, 0.7025], ["N", 0.3439, 0.1508, 0.9623], ["Si", 0.8286, 0.8122, 0.6378], ["Ta", 0.9862, 0.6577, 0.747], ["Si", 0.5285, 0.7369, 0.6403], ["O", 0.9712, 0.3348, 0.659], ["Si", 0.8373, 0.2637, 0.6378], ["N", 0.3241, 0.5857, 0.8112], ["O", 0.992, 0.9463, 0.6274], ["Ta", 0.4097, 0.9201, 0.8935], ["Si", 0.5263, 0.029, 0.8415], ["N", 0.3015, 0.1518, 0.7493], ["Si", 0.1519, 0.1129, 0.731], ["O", 0.5545, 0.6823, 0.6707], ["O", 0.4405, 0.4319, 0.9652], ["N", 0.8414, 0.7035, 0.7679], ["N", 0.3557, 0.9605, 0.8551], ["O", 0.146, 0.6284, 0.6661], ["Si", 0.9424, 0.7866, 0.8997], ["N", 0.1906, 0.8536, 0.9598], ["O", 0.1436, 0.253, 0.814], ["Ta", 0.6601, 0.0115, 0.9428], ["O", 0.3793, 0.3412, 0.6144], ["O", 0.46, 0.3722, 0.718], ["Si", 0.4829, 0.2787, 0.7427], ["N", 0.1104, 0.7991, 0.7714], ["N", 0.0471, 0.1474, 0.7524], ["N", 0.2592, 0.7302, 0.9158], ["O", 0.8644, 0.1377, 0.8232], ["O", 0.1129, 0.5969, 0.7259], ["O", 0.3441, 0.6564, 0.9663], ["Ta", 0.0056, 0.4653, 0.6876], ["Si", 0.7122, 0.0873, 0.8872], ["Ta", 0.3866, 0.6743, 0.9301], ["O", 0.016, 0.0655, 0.8531], ["O", 0.0118, 0.3761, 0.7694], ["N", 0.4995, 0.341, 0.7764], ["O", 0.3429, 0.7843, 0.7033], ["Si", 0.3896, 0.5916, 0.7781], ["O", 0.6131, 0.2479, 0.7379], ["Si", 0.6965, 0.7141, 0.7559], ["O", 0.7974, 0.0573, 0.9112], ["Ta", 0.981, 0.8184, 0.7935], ["O", 0.833, 0.814, 0.9171], ["N", 0.5437, 0.2001, 0.8418], ["Ta", 0.1055, 0.3477, 0.7416], ["Si", 0.7454, 0.1339, 0.8028], ["N", 0.8388, 0.808, 0.6744], ["O", 0.4367, 0.6185, 0.6166], ["O", 0.8569, 0.4779, 0.6869], ["N", 0.4882, 0.9936, 0.9601], ["Si", 0.4714, 0.3134, 0.9518], ["O", 0.3405, 0.0105, 0.9156], ["O", 0.7692, 0.6621, 0.9614], ["Si", 0.5332, 0.1491, 0.6489], ["O", 0.8193, 0.2205, 0.8695], ["O", 0.0014, 0.7031, 0.9173], ["Si", 0.1217, 0.089, 0.8785], ["O", 0.419, 0.0193, 0.6671], ["Ta", 0.492, 0.4761, 0.8951], ["Si", 0.3715, 0.2885, 0.6464], ["N", 0.9322, 0.3057, 0.719], ["O", 0.2369, 0.1302, 0.6438], ["N", 0.9531, 0.9884, 0.7968], ["O", 0.8245, 0.6797, 0.6228], ["N", 0.8449, 0.4483, 0.8531], ["N", 0.3701, 0.6897, 0.7553], ["Si", 0.3612, 0.1153, 0.8443], ["O", 0.407, 0.3955, 0.8167]]}, "definitions": "The barrier for holes is the channel's valence edge less the insulator's, and that for electrons is the insulator's conduction edge less the channel's. By our own rule, the glass's valence edge passes over one filled level for every 20 anions, which in oxides usually puts it 0.2 to 0.7 eV under the highest, and with nitrogen can put it further. Its conduction edge passes over up to as many empty levels that are spread over fewer than ten atoms.", "run_times": ["r²SCAN and HSE06 on the channel's crystal (4 atoms): 11 s on 16 vCPUs (Intel Xeon).", "melt, quench and vibrations of the glass with PET-MAD, 6 runs (115 atoms): 1,551 to 2,114 s each on 4 vCPUs (AMD EPYC).", "r²SCAN relaxation of the glass in the DFT code, 6 runs (115 atoms): 243 to 648 s each on 16 vCPUs (AMD EPYC, Intel Xeon).", "levels of the glass in the DFT code, once with HSE06 and twice with dielectric-dependent PBE0, 6 runs (115 atoms): 191 to 747 s each on 16 vCPUs (AMD EPYC, Intel Xeon).", "melt and quench of the insulator on the channel with PET-MAD, 10 runs (299 atoms): 1,146 to 1,755 s each on 16 vCPUs (AMD EPYC, Intel Xeon).", "r²SCAN relaxation of the stack in the DFT code, 10 runs (389 atoms): 468 to 1,079 s each on 16 vCPUs (AMD EPYC, Intel Xeon)."]}